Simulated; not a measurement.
{"formula": "Ba5Cr3O13", "space_group": "P2_1", "property": "magnetic ground state among collinear orders", "method": {"name": "r²SCAN+U (U = 1 eV on Cr)", "program": "dft", "known_error": "On oxides and halides with a U in our tests, it told rightly whether a magnet has a net moment or is an antiferromagnet in 158 of 184, missed measured ordered moments by 0.3 μB on average, and gave an order to 10 of 11 that really have none. Its competing phases and elements may have used any of our builds. Put on one zero, their energies agreed within 0.13 meV per atom in nine of ten, but about one magnetic run in fifty ended in another state."}, "notes": ["The moments are spins alone, and a site's is that within a sphere whose radius is about 0.4 of its atom's shortest bond.", "A label such as Cr1 counts that element's sites, in the structure's order."], "caution": "Some of these results are doubtful; see the notes after them.", "values": {"magnetic_order": "ferromagnetic", "kind_of_order_is_decided_in_this_method": false, "net_moment_μB_per_formula_unit": 2.0, "magnetisation_T": 0.063, "site_moments_μB": {"Cr1": 0.76, "Cr2": 0.76, "Cr3": 0.05}, "list_of_orders": [{"order": "parallel spins", "energy_meV_per_magnetic_atom": 0}, {"order": "spins opposed in none of the Cr2–Cr2 pairs at 4.59 Å, all of the Cr1–Cr1 pairs at 4.64 Å and all of the Cr1–Cr2 pairs at 5.08 Å", "energy_meV_per_magnetic_atom": 1.2}, {"order": "spins opposed in all of the Cr2–Cr2 pairs at 4.59 Å, all of the Cr1–Cr1 pairs at 4.64 Å and all of the Cr1–Cr2 pairs at 5.08 Å", "energy_meV_per_magnetic_atom": 1.2}]}, "structure": {"cell": {"a": 10.383, "b": 7.91, "c": 10.373, "beta": 119.63}, "sites": [["Ba", "2a", 0.012, 0.0001, 0.2397], ["Ba", "2a", 0.2246, 0, 0.9778], ["Ba", "2a", 0.2308, 0.5027, 0.2138], ["Ba", "2a", 0.3265, 0.2509, 0.6705], ["Ba", "2a", 0.3273, 0.7537, 0.6729], ["Cr", "2a", 0.0395, 0.4993, 0.4076], ["Cr", "2a", 0.375, 0.4991, 0.9666], ["Cr", "2a", 0.4087, 0.0017, 0.3727], ["O", "2a", 0.0054, 0.9755, 0.003], ["O", "2a", 0.0926, 0.6727, 0.3497], ["O", "2a", 0.1037, 0.3252, 0.3631], ["O", "2a", 0.1297, 0.5011, 0.5959], ["O", "2a", 0.1492, 0.0006, 0.6703], ["O", "2a", 0.2637, 0.6724, 0.9139], ["O", "2a", 0.2662, 0.325, 0.9065], ["O", "2a", 0.3362, 0.9996, 0.483], ["O", "2a", 0.3519, 0.1689, 0.2649], ["O", "2a", 0.359, 0.8321, 0.2682], ["O", "2a", 0.4093, 0.5059, 0.5309], ["O", "2a", 0.4669, 0.5004, 0.8689], ["O", "2a", 0.4851, 0.5016, 0.1545]], "relaxed_in": "r²SCAN+U (U = 1 eV on Cr)", "starting_structure": "a calculated one from the Alexandria database"}, "ground_state": {"method": "r²SCAN+U", "program": "dft", "energy_above_hull_meV_per_atom": 5}, "notes_on_the_results": {"notes": ["By their coarse meshes of k-points, the list's energies can be several meV off.", "The magnetic order is undecided, since the lowest states are too close to rank with confidence. The values are for one of them.", "This is the lowest state found from 20 collinear starts. The list's distances and energies, per magnetic atom, are from rougher runs with fewer k-points, on the structure relaxed from parallel spins. In the rougher runs, an opposed order at +1.2 meV per magnetic atom has a gap in r²SCAN+U that is 0.06 eV wider than parallel spins'. The list leaves out further states, from +1.3 up. The atoms that count as magnetic here are 2/3 of the Cr.", "The electrons with a U may settle in several states, and this is the lowest that a search found in this cell.", "In our tests on oxides of tetravalent or pentavalent Cr, so narrow a gap in r²SCAN with a U was typically a quarter of HSE06's. So it may be several times too narrow, though the only one that we could set against measurement was too wide."]}}